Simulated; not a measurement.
{"material": "amorphous Ge₂₄Se₇₆", "family": "selector and phase-change alloys", "design": {"base": "Se", "second": "Ge", "second_percent": 24, "third": null, "third_percent": 0, "fourth": null, "fourth_percent": 0}, "nominal_atomic_percent": {"Ge": 24.0, "Se": 76.0}, "method": "One cell of this glass, which learned potentials quenched from the melt and DFT then relaxed. One cell's values scatter about the glass's. The melts were cooled under a load, which was chosen to bring six trial glasses near their measured densities. So fast a quench leaves more disorder than a real glass has, and the composition may really crystallise or unmix. VASP then calculated the cells in r²SCAN+rVV10 at one k-point, without spin. A cell counts as relaxed if no force is over 0.15 eV/Å. A learned potential proposes how the ions follow a strain or a field, and directions in which it slides are pinned. That can leave one cell's modulus a fifth too high. The moduli are Voigt's averages, an upper bound. Neighbours are counted within 0.4 Å of the sum of their covalent radii but not across four-membered rings, and their means are over the atoms. The mean bond length averages each kind of bond's median. The formation energy is from the elements' crystals and molecules, whose runs had their own cutoff and k-meshes, with no correction. The electrons' responses are plain r²SCAN's. The spectrum is of independent electrons on a finer mesh, with the empty bands raised by HSE06's shift. Tauc's line is fitted where α is 100,000 to 400,000 per cm. The index is at 1550 nm, from that spectrum alone. The index leaves out the defects' absorption, below the Tauc gap or under 0.25 eV in r²SCAN. A nearly gapless cell's index can be a fifth from the others'.", "check_against_measurements": {"summary": "Against measurements on chalcogenide films and glasses, this method's mean error, and its root-mean-square error in a change, were: density 3% low and 4% (32 cases, and 1 with no value); Young's modulus 14% low and 20% (32 cases); index 7% high and 11% (18 cases); dielectric constant κ 4% high and 24% (8 cases, and 2 with no value); Tauc gap 22% low and 29% (27 cases). Over amorphous materials of all sorts, they were 1% high and 2% for 50 bond lengths, and 1% high and 13% for 53 coordination numbers. Between like materials the Tauc gap did no better than predicting no change. There were too few cases to judge dielectric constant κ. No formation energy or thermal conductivity was compared.", "properties": {"density": {"bar": "met", "least_change_taken_as_resolved": "10%"}, "Young's modulus": {"bar": "missed, with an error in a change of 20%, against a bar of 13% and 44% for predicting no change", "least_change_taken_as_resolved": "22%"}, "refractive index": {"bar": "missed, with an error in a change of 11%, against a bar of 3.5% and 22% for predicting no change", "least_change_taken_as_resolved": "13%"}, "mean bond length": {"bar": "missed, with an error in a change of 2.7% among films, against a bar of 2% and 22% for predicting no change", "least_change_taken_as_resolved": "4%"}, "mean coordination number": {"bar": "missed, with an error in a change of 13% (15% among films), against a bar of 10% and 69% for predicting no change", "least_change_taken_as_resolved": "17%"}}, "failed": {"Tauc gap, between like materials": "an error in a change of 29%, against a bar of 9% and 24% for predicting no change"}}, "atoms_in_the_cell": {"Ge": 24, "Se": 76}, "density_g_per_cm3": 4.082, "youngs_modulus_gpa": 14.961, "mean_coordination": 2.48, "mean_bond_length_angstrom": 2.378, "formation_energy_ev_per_atom": -0.14, "static_dielectric_constant": 7.692, "refractive_index": 2.44, "tauc_gap_ev": 1.727, "bulk_modulus_gpa": 10.083, "shear_modulus_gpa": 5.972, "electronic_dielectric_constant": 5.951, "hse06_gap_between_levels_at_gamma_ev": 1.932, "failures": [], "structure_from_the_learned_potential": {"cubic_cell_side_angstrom": 14.633, "positions_angstrom": {"Ge": [[7.774, 4.474, 12.945], [11.054, 4.872, 6.402], [5.886, 11.762, 7.054], [3.274, 4.014, 3.174], [9.521, 1.846, 0.003], [8.027, 3.12, 5.601], [3.489, 13.646, 9.286], [13.781, 14.381, 5.805], [2.922, 10.443, 4.749], [9.974, 8.045, 7.35], [13.609, 7.422, 7.455], [6.867, 7.919, 13.116], [12.878, 1.31, 0.944], [12.447, 9.186, 13.468], [4.825, 12.969, 14.012], [3.69, 10.666, 1.123], [3.642, 7.398, 2.956], [8.344, 13.736, 14.06], [3.415, 2.47, 10.223], [9.282, 10.382, 14.477], [1.219, 1.569, 7.914], [1.303, 2.506, 0.505], [14.26, 7.883, 10.914], [13.352, 13.052, 3.038]], "Se": [[7.342, 1.003, 0.476], [12.723, 10.823, 2.688], [5.371, 12.297, 1.608], [1.202, 7.62, 12.682], [4.258, 8.523, 4.937], [4.118, 4.249, 11.65], [10.089, 0.291, 12.912], [9.498, 8.136, 5.02], [12.117, 7.54, 11.823], [5.894, 3.306, 6.662], [4.857, 11.7, 9.186], [1.963, 10.551, 9.846], [6.881, 2.439, 12.097], [6.601, 4.388, 8.604], [14.489, 2.037, 6.063], [9.291, 12.375, 1.134], [1.89, 10.778, 2.631], [5.089, 5.536, 3.273], [0.04, 3.674, 13.486], [3.075, 11.416, 13.595], [9.768, 11.004, 12.212], [9.647, 4.161, 14.358], [7.828, 2.79, 9.92], [0.086, 9.126, 14.192], [12.02, 11.408, 12.696], [6.772, 9.568, 6.748], [1.433, 5.037, 4.259], [3.201, 3.846, 0.819], [6.437, 0.191, 4.086], [14.482, 1.638, 9.859], [1.896, 12.775, 10.816], [12.997, 5.993, 5.634], [0.696, 13.328, 4.363], [8.464, 5.563, 10.965], [7.175, 9.428, 0.295], [6.746, 12.746, 12.597], [9.254, 1.974, 7.303], [2.449, 14.266, 7.24], [10.363, 12.137, 8.807], [8.366, 13.238, 9.12], [13.717, 13.097, 7.83], [4.172, 8.35, 0.847], [1.65, 1.173, 11.283], [4.41, 12.278, 5.235], [1.177, 8.225, 7.034], [1.903, 0.192, 0.145], [3.103, 6.075, 10.541], [13.045, 1.987, 13.278], [14.284, 6.097, 9.317], [9.997, 10.435, 5.026], [14.397, 2.484, 2.312], [4.013, 0.56, 13.716], [2.645, 3.422, 8.195], [12.344, 10.33, 4.943], [4.394, 0.535, 2.997], [13.562, 13.679, 0.773], [11.963, 13.934, 9.075], [12.022, 9.149, 7.937], [8.893, 7.691, 11.923], [7.747, 2.053, 3.507], [8.271, 9.261, 8.564], [11.49, 2.578, 6.892], [10.184, 5.895, 8.326], [3.327, 2.028, 4.447], [10.777, 1.507, 1.978], [5.012, 0.729, 9.903], [1.336, 6.87, 2.8], [10.866, 8.761, 0.543], [11.86, 14.312, 4.431], [14.298, 10.115, 10.039], [5.097, 8.933, 11.855], [6.191, 5.831, 14.062], [9.364, 4.905, 4.721], [4.908, 7.476, 10.033], [7.406, 13.611, 6.998], [0.936, 10.389, 6.076]]}}, "structure_relaxed_by_dft": {"cubic_cell_side_angstrom": 14.66, "positions_angstrom": {"Ge": [[7.762, 4.478, 12.972], [11.071, 4.882, 6.453], [5.941, 11.794, 7.023], [3.238, 4.018, 3.193], [9.559, 1.882, 14.647], [8.061, 3.064, 5.642], [3.526, 13.663, 9.259], [13.828, 14.439, 5.821], [2.933, 10.469, 4.788], [10.003, 8.055, 7.391], [13.638, 7.459, 7.49], [6.827, 7.923, 13.156], [12.917, 1.314, 0.905], [12.429, 9.205, 13.461], [4.824, 13.023, 14.037], [3.679, 10.705, 1.14], [3.638, 7.422, 2.98], [8.334, 13.788, 14.08], [3.47, 2.457, 10.228], [9.274, 10.433, 14.46], [1.265, 1.57, 7.913], [1.323, 2.444, 0.499], [14.299, 7.953, 10.934], [13.39, 13.105, 3.04]], "Se": [[7.368, 1.061, 0.488], [12.755, 10.875, 2.671], [5.35, 12.344, 1.615], [1.164, 7.686, 12.748], [4.252, 8.529, 4.977], [4.167, 4.212, 11.7], [10.089, 0.304, 12.923], [9.553, 8.123, 5.052], [12.138, 7.571, 11.801], [5.907, 3.215, 6.674], [4.921, 11.726, 9.153], [2.039, 10.512, 9.888], [6.883, 2.403, 12.176], [6.557, 4.354, 8.61], [14.51, 2.08, 6.099], [9.289, 12.418, 1.121], [1.888, 10.777, 2.671], [5.062, 5.54, 3.284], [0.091, 3.619, 13.487], [3.068, 11.46, 13.633], [9.756, 11.063, 12.201], [9.674, 4.195, 14.358], [7.765, 2.791, 9.948], [0.044, 9.235, 14.198], [12.031, 11.414, 12.657], [6.823, 9.59, 6.712], [1.389, 5.055, 4.256], [3.21, 3.805, 0.838], [6.425, 0.144, 4.049], [14.574, 1.612, 9.862], [1.983, 12.758, 10.825], [13.021, 6.006, 5.681], [0.713, 13.392, 4.362], [8.383, 5.566, 10.971], [7.141, 9.519, 0.235], [6.735, 12.83, 12.591], [9.284, 1.994, 7.388], [2.474, 14.291, 7.207], [10.363, 12.185, 8.889], [8.379, 13.348, 9.109], [13.757, 13.11, 7.82], [4.145, 8.379, 0.863], [1.725, 1.119, 11.272], [4.435, 12.302, 5.221], [1.182, 8.27, 7.078], [1.882, 0.135, 0.097], [3.054, 6.023, 10.637], [13.11, 1.95, 13.251], [14.371, 6.15, 9.348], [10.045, 10.431, 5.057], [14.418, 2.481, 2.287], [4.035, 0.591, 13.764], [2.689, 3.435, 8.215], [12.394, 10.336, 4.933], [4.372, 0.567, 3.001], [13.598, 13.707, 0.752], [12.026, 13.899, 9.145], [12.048, 9.189, 7.959], [8.837, 7.684, 11.951], [7.848, 1.941, 3.545], [8.25, 9.224, 8.586], [11.523, 2.581, 6.934], [10.226, 5.905, 8.39], [3.292, 2.028, 4.466], [10.815, 1.516, 1.958], [5.059, 0.705, 9.881], [1.33, 6.897, 2.815], [10.837, 8.79, 0.514], [11.905, 14.369, 4.441], [14.368, 10.168, 10.04], [5.038, 8.921, 11.898], [6.209, 5.846, 14.149], [9.339, 4.906, 4.794], [4.822, 7.457, 10.091], [7.453, 13.66, 6.954], [0.943, 10.442, 6.123]]}}, "run_times": ["melt and quench on a learned NEP in LAMMPS, and an anneal on PET-MAD-S 1.6, 6 runs (100 atoms): 842 to 1,371 s each on 4 vCPUs (AMD EPYC).", "r²SCAN+rVV10 relaxation in VASP, 6 runs (100 atoms): 357 to 792 s each on 16 vCPUs (AMD EPYC, Intel Xeon).", "r²SCAN response to a field in VASP, 4 runs (100 atoms): 1,113 to 3,768 s each on 16 vCPUs (AMD EPYC, Intel Xeon).", "r²SCAN+rVV10 force constants in VASP, 4 runs (100 atoms): 443 to 735 s each on 16 vCPUs (AMD EPYC, Intel Xeon).", "r²SCAN+rVV10 elastic constants in VASP, 6 runs (100 atoms): 684 to 1,395 s each on 16 vCPUs (AMD EPYC, Intel Xeon).", "HSE06 levels in VASP, 4 runs (100 atoms): 178 to 234 s each on 16 vCPUs (AMD EPYC, Intel Xeon).", "r²SCAN optical spectrum in VASP, 4 runs (100 atoms): 435 to 684 s each on 16 vCPUs (AMD EPYC, Intel Xeon)."]}